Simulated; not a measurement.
{"formula": "MgV5O12", "space_group": "P1", "property": "magnetic ordering temperature, exchange couplings and magnons", "method": {"name": "r²SCAN+U (U = 1 eV on V) fit to collinear orders' energies, with a classical Monte Carlo", "program": "The DFT code and UppASD 6.0.2", "known_error": "On oxides and fluorides with a U it was mostly too low, and came within a quarter of the measured ordering temperature for 7 of 9 in our first test but only 1 of 11 in a second, where it gave 0.1 to 2 times the measured one, and it was far too high for a ferromagnetic iodide."}, "notes": ["These values belong to the calculated collinear order, which may well not be the real one, and another order would have others.", "The couplings are from the energies of collinear orders, with the relaxed crystal held. 26 runs were made, in cells of up to 36 atoms. The k-meshes have 48 to 96 points.", "The model leaves out anisotropy, which can hold a collinear order against a small gain.", "The Curie–Weiss temperature is much rougher than an ordering temperature, and can have the wrong sign where couplings compete.", "A coupling's neighbours are the number of such pairs that an atom of its first site has, on average.", "With the same couplings, quantum spins S would have mean-field and Curie–Weiss temperatures (S + 1)/S times as large as these classical ones.", "With a U the couplings and magnons may still be too strong. Classical spins order too low, which can hide that in the temperature.", "An element's sites are numbered as they come in the structure.", "The remaining notes are on the crystal's structure and ground state.", "r²SCAN+U can choose the wrong magnetic order, or give one to a crystal that really has none.", "A U can give moments to a compound with one d electron that really has none, as it does the metal SrVO₃, and VO₂, whose ions really pair."], "caution": "Some of these results are doubtful; see the notes after them.", "structure": {"cell": {"a": 4.841, "b": 5.22, "c": 7.583, "alpha": 96.5, "beta": 90.12, "gamma": 90.26}, "sites": [["Mg", "1a", -0.001, 0.0017, -0.0021], ["V", "1a", 0.015, 0.4387, 0.3085], ["V", "1a", 0.4881, 0.518, 0.0043], ["V", "1a", 0.4921, 0.9004, 0.7487], ["V", "1a", 0.5125, 0.9464, 0.2974], ["V", "1a", 0.9737, 0.4008, 0.7531], ["O", "1a", 0.1688, 0.3763, 0.0559], ["O", "1a", 0.1936, 0.0775, 0.7533], ["O", "1a", 0.1913, 0.7023, 0.3615], ["O", "1a", 0.3196, 0.2003, 0.3568], ["O", "1a", 0.3198, 0.5905, 0.7665], ["O", "1a", 0.3652, 0.8663, 0.0738], ["O", "1a", 0.6125, 0.8921, 0.5452], ["O", "1a", 0.6855, 0.5718, 0.214], ["O", "1a", 0.6912, 0.205, 0.8753], ["O", "1a", 0.7866, 0.7033, 0.8727], ["O", "1a", 0.8173, 0.0774, 0.2367], ["O", "1a", 0.877, 0.4009, 0.546]], "relaxed_in": "r²SCAN+U (U = 1 eV on V)", "starting_structure": "a calculated one from the Materials Project"}, "values": {"curie_temperature_K": null, "mean_field_temperature_K": null, "curie_weiss_temperature_K": 125, "model_keeps_the_order": false, "magnon_bandwidth_meV": null, "mean_spins_with_what_they_induce_μB": {"V1": 1.0, "V2": 1.0, "V5": 1.0}, "chief_couplings": [{"pair": "V2–V5", "distance_Å": 3.05, "neighbours": 1, "J_meV": 2.5}, {"pair": "V2–V5", "distance_Å": 3.15, "neighbours": 1, "J_meV": 3.1}, {"pair": "V1–V2", "distance_Å": 3.31, "neighbours": 1, "J_meV": 6.3}, {"pair": "V1–V2", "distance_Å": 3.49, "neighbours": 1, "J_meV": 17.5}, {"pair": "V1–V2", "distance_Å": 5.59, "neighbours": 1, "J_meV": 0.33}, {"pair": "V1–V5", "distance_Å": 3.41, "neighbours": 1, "J_meV": 19.4}, {"pair": "V1–V5", "distance_Å": 4.2, "neighbours": 1, "J_meV": 0.5}, {"pair": "V1–V1", "distance_Å": 4.84, "neighbours": 2, "J_meV": 1.0}, {"pair": "V5–V5", "distance_Å": 5.22, "neighbours": 2, "J_meV": -2.0}]}, "ground_state": {"method": "r²SCAN+U", "program": "dft", "energy_above_hull_meV_per_atom": 58, "magnetic_order": "ferromagnetic", "kind_of_order_is_decided_in_this_method": false}, "notes_on_the_results": {"notes": ["They are fitted to E = −Σ J e·e over pairs of unit vectors, so a positive J favours parallel spins. There are 16 couplings, out to 5.7 Å, which take in those of longer bonds. Of the couplings, 7 are too small to tell from none, and taken as none. The fit misses the energies by 0.20 meV per spin, where those energies span 30 meV per spin. With only 8 of the couplings it misses by 0.52, so the others may be standing in for something else, and the results are rough.", "All of one atom's couplings add up to: V1 +45.9, V2 +29.7, V5 +21.5 meV.", "Cooled in UppASD, the model ends in another collinear order, 1.1 meV per spin below this order. That gain is 6.4% of the cooled state's energy. In that state the V5–V5 pairs at 5.22 Å that are parallel in this order have a mean cosine of −1.00, and the V1–V2 pairs at 5.59 Å that are parallel in this order have a mean cosine of −1.00.", "In a classical Monte Carlo (UppASD) the cooled state orders at 56 K, against 137 K in mean field. Since that state isn't the collinear order that was calculated, neither of its temperatures is given as a value.", "The remaining notes are on the crystal's structure and ground state.", "Another structure of this formula, one from the Materials Project in space group C2, lies 18 meV per atom below the crystal.", "The magnetic order is undecided, since the lowest states are too close to rank with confidence.", "The gap depends on the order: in r²SCAN+U and on the same k-points, another state, with opposed spins and no net moment, has a gap that is 0.18 eV wider."]}, "run_times": {"this_property": ["r²SCAN+U single point, 26 runs (spin-polarised): from 21 s (18 atoms, 96 k-points) to 86 s (36 atoms, 48 k-points) on 16 vCPUs (AMD EPYC), summing to 22 min.", "UppASD, classical Heisenberg Monte Carlo temperature scan with the model's ground state (3 spins and 9 couplings per cell, supercells of some thousands of spins): 26 s on 16 vCPUs (AMD EPYC).", "Together these used 5.9 vCPU-hours."]}}